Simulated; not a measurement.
{"step": "CHNH* → HCN* + H*", "face": "NiSi(111)", "about": "Part of a network of reactions for the thermal atomic layer deposition of NiSi on itself. The slab was cut from the crystal at rev-vdW-DF2's lattice (a = 5.156, b = 3.364, c = 5.600 Å), and is 8.2 Å thick, with its lowest 57% of atoms held and Ni and Si outermost. In rev-vdW-DF2 it had the lowest surface energy, by only 1 to 3%, of 39 endings of 9 low-index faces that aren't polar, each in its smallest cell, at chemical potentials midway between those of the film's equilibria with its two neighbouring solids. In rev-vdW-DF2's tests of this slab with Cl, CO and an adatom, a finer k-mesh than the energies' moved an energy of adsorption by up to 0.01 eV (0.8%), a wider cell (where the site was the same) by 0.009 eV (0.7%), and more held layers by 0.03 eV (2.3%), where the percentages are of those energies' mean size.", "method": "Plane-wave PAW DFT in our DFT code. rev-vdW-DF2 made the structures and vibrations, from starts that learned potentials proposed, and r²SCAN+rVV10, optB88-vdW and RPBE are single points on those structures. optB88-vdW is close kin to rev-vdW-DF2, so their agreement shows little, and RPBE has no dispersion, so it binds large fragments too weakly. A star marks what is adsorbed. Each fragment is alone in its cell on a clean face, where a film that grows is crowded and rough. Energies are electronic, with no zero-point energy unless they say so. The slab is Ni42Si48, with its lowest 51 atoms held, in a cell of 1.16 nm² by 25 Å, with a dipole correction. Its k-mesh is 2×2 shifted for structures and 3×3 shifted for energies, which are extrapolated from a Gaussian smearing of 0.2 eV. Each energy had a search for lower electronic states. rev-vdW-DF2's also tested for a magnet, and the other methods have spin only where it found one. Wavenumbers are with the slab held still, so by the reduced mass the stretch of a bond to one of its atoms is too low, by up to about half where that atom is much the lighter. Reactants and products are each at their lowest found, and apart, from runs that aren't among those timed here. Atoms count as bonded within 1.22 times the sum of their covalent radii plus 0.1 Å, and hollows of different stacking aren't told apart.", "search": "The learned potential PET-MAD began 18 scans and 40 guesses with the bonds half made, and refined the lowest, which it also tried at 24 other places. Another learned potential climbed from 32 copies of the lowest tops. DFT tried 4 of the lowest paths, and a lower one may exist. Moves between sites and conformers are taken to be faster than the step. One calculator jumped between all these structures, which is the likely cause of any warning on its trajectory's energy.", "known_errors": ["Against 15 barriers of small molecules on Ru, Rh, Ir and NiAl, derived from measurements (three are those of functionals that match molecular beams, one of them RPBE), the mean absolute error was 0.41 eV (46% of the mean size) in rev-vdW-DF2, 0.50 (55%) in r²SCAN+rVV10, 0.35 (39%) in optB88-vdW and 0.16 (18%) in RPBE. On average rev-vdW-DF2 put the 7 from the gas 0.56 eV (77%) too low, the 5 splittings on the surface 0.29 eV (31%) too low and the 3 recombinations 0.28 eV (22%) too high. In rev-vdW-DF2, 29 differences between them of over 0.2 eV (0.87 on average) were 58% off, and 86% had the right sign. So rev-vdW-DF2 missed our pass mark (0.2 eV and 25%, with differences under 50% off and 85% right in sign). RPBE met it. Trends between faces are barely tested. No measured case had a halogen, a precursor or a large ligand, or was on Mo or a silicide.", "A random 162 steps were searched again on PET-MAD alone, about three times as hard and from another seed. In rev-vdW-DF2 its top was over 0.1 eV lower (about 14% of a typical barrier) in 24, and that much higher in 11. Only 10 of the lower ones were converged saddles that lead to the products, and those were at most 0.5 eV lower.", "As a test of the program alone, VASP made r²SCAN+rVV10 single points on the same structures for 1099 steps of smaller fragments without spin. Its barriers differed from our DFT code's by a mean 0.004 eV (0.6% of their mean size), and by at most 0.03."], "outcome": "The top is a saddle that was converged on DFT's forces, with a negative curvature along its mode. DFT relaxations from its two sides gave the structures before and after it. Those could stop at 0.05 eV/Å, so either may be a shelf and no true minimum.", "top_above_the_reactants_eV": {"rev-vdW-DF2": 1.44, "r²SCAN+rVV10": 1.57, "optB88-vdW": 1.42, "RPBE": 1.28, "range": "0.29 eV, 20% of their mean size (0.15 eV without RPBE)"}, "reaction_energy_eV": {"rev-vdW-DF2": -0.21, "r²SCAN+rVV10": -0.28, "optB88-vdW": -0.25, "RPBE": -0.2, "range": "0.08 eV, 34% of their mean size (0.07 eV without RPBE)", "signs": "agree"}, "rates": {"about": "By transition-state theory, at kT/h over the highest in free energy of the top and the two sides, with no tunnelling, diffusion or count of equivalent paths. Where two fragments meet, a constant is per site, and is to be multiplied by both coverages. The adsorbate's atoms vibrate harmonically on a rigid slab, with imaginary modes and those under 50 cm⁻¹ raised to that, which understates the entropy of what is loosely bound.", "°C": [200, 300, 400], "forward": {"rev-vdW-DF2_zero_point_change_to_the_top_eV": -0.23, "rev-vdW-DF2_prefactor_over_the_top_at_300_°C_per_s": "2.5e+13", "log10_rate_constant_per_s": {"rev-vdW-DF2": [0.3, 2.7, 4.4], "r²SCAN+rVV10": [-1.1, 1.5, 3.4], "optB88-vdW": [0.6, 3.0, 4.6], "RPBE": [2.1, 4.2, 5.6], "range": [3.2, 2.7, 2.2], "range_without_RPBE": [1.7, 1.5, 1.2]}}, "backward": {"rev-vdW-DF2_zero_point_change_to_the_top_eV": -0.1, "rev-vdW-DF2_prefactor_over_the_top_at_300_°C_per_s": "1.9e+13", "log10_rate_constant_per_s": {"rev-vdW-DF2": [-3.4, -0.4, 1.7], "r²SCAN+rVV10": [-5.5, -2.2, 0.2], "optB88-vdW": [-3.5, -0.5, 1.6], "RPBE": [-1.5, 1.1, 3.0], "range": [4.0, 3.3, 2.8], "range_without_RPBE": [2.1, 1.8, 1.5]}}}, "in_rev-vdW-DF2": {"apart": {"CHNH*": "C to 2 Si; N to 1 Ni and 1 Si", "HCN*": "C to 1 Ni and 1 Si; N to 2 Si", "H*": "H to 1 Si"}, "along_the_path": {"before": {"eV_against_the_top_on_the_structures_mesh": -1.26, "parting_N3–H4_Å": 1.02, "bonded": "C to 1 Si; N to 1 Si"}, "top": {"eV_against_the_top_on_the_structures_mesh": 0.0, "parting_N3–H4_Å": 1.45, "bonded": "C to 1 Si; N to 1 Si; H to 1 Ni"}, "after": {"eV_against_the_top_on_the_structures_mesh": -0.52, "parting_N3–H4_Å": 2.35, "bonded": "C to 1 Si; N to 1 Si; H to 1 Ni and 1 Si"}}, "at_the_top": {"bonds_to_the_slab_Å": {"C1–Si(s)": [1.9], "N3–Si(s)": [1.8], "H4–Ni(s)": [1.69]}, "own_bonds_Å": {"C1–H2": 1.1, "C1–N3": 1.31}, "bader_charge_e": -1.34, "bader_charges_e": {"C1": -0.06, "H2": 0.05, "N3": -1.42, "H4": 0.08}, "work_function_eV": {"clean": 4.92, "with_it": 4.86}, "d_band_centre_of_the_bonded_atoms_when_clean_eV": -2.02, "largest_move_of_a_slab_atom_Å": 0.24, "wavenumbers_cm-1": "1042i 199 318 373 456 538 629 745 1041 1215 1383 2962", "structure_Å": "C1 0.00 0.00 1.50; H2 0.27 0.56 2.41; N3 -1.24 -0.39 1.34; H4 -2.26 0.59 1.03; Si(s) 1.17 -0.16 0.01; Si(s) -1.86 -1.22 -0.13; Ni(s) -3.38 0.80 -0.22"}}, "run_times": ["a search for a fragment's poses with the learned potential PET-MAD (94 atoms): 216 s on 16 vCPUs (AMD EPYC).", "a search for a step's saddles with the learned potential PET-MAD (94 atoms): 1,680 s on 16 vCPUs (AMD EPYC).", "rev-vdW-DF2 search for a saddle and its ends in our DFT code, with the learned potential PET-MAD choosing the steps, 2 runs (94 atoms): 730 to 915 s each on 16 vCPUs (AMD EPYC).", "rev-vdW-DF2 relaxation of a slab in our DFT code (90 atoms): 40 s on 16 vCPUs (AMD EPYC).", "rev-vdW-DF2 single point on a slab in our DFT code, with a search for lower electronic states, 3 runs (90 to 94 atoms): 27 to 417 s each on 16 vCPUs (AMD EPYC).", "r²SCAN+rVV10 single point on a slab in our DFT code, with a search for lower electronic states, 2 runs (90 to 94 atoms): 126 to 209 s each on 16 vCPUs (AMD EPYC).", "optB88-vdW single point on a slab in our DFT code, with a search for lower electronic states, 2 runs (90 to 94 atoms): 44 to 90 s each on 16 vCPUs (AMD EPYC).", "RPBE single point on a slab in our DFT code, with a search for lower electronic states, 2 runs (90 to 94 atoms): 29 to 60 s each on 16 vCPUs (AMD EPYC).", "searches for saddles and their ends with a learned potential, and not DFT (94 atoms): 12 s on one shared H100.", "rev-vdW-DF2 force constants of an adsorbate by finite differences in our DFT code (94 atoms): 437 s on 16 vCPUs (AMD EPYC)."]}